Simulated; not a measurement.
{"material": "amorphous Si₀.₈Ta₀.₂O₂.₁ on InGaAs₂", "family": "amorphous insulators on silicon, germanium and other cubic channels", "design": {"channel": "InGaAs2", "host": "Si", "guest": "Ta", "share": 0.2, "nitrogen": 0}, "what": "one periodic stack of amorphous Si₀.₈Ta₀.₂O₂.₁ and InGaAs₂(001), with two interfaces", "formula": "Ga24In24Ta10As40O117Si40", "method": "A stack is periodic, with two abrupt interfaces on InGaAs₂(001), and has no native oxide, interlayer, hydrogen or fixed charge. Both of the channel's faces end in Ga and In. The insulator has just enough extra anions to take the electrons of the faces' cut bonds. The channel is an unstrained, ordered cell of eight atoms, and not a random alloy. The insulator was melted and quenched between the faces by the learned potential PET-MAD, with every mass set to 25 u, under restraints that keep the channel whole, its back bonds free of anions, the anions apart and the film unpolarised. Then r²SCAN relaxed it for up to about eight steps at one k-point, with the channel's inner planes held, and lined up the two sides by the potentials at their atoms. The insulator's edges are medians over 6 cells of the glass alone, which PET-MAD quenched and r²SCAN relaxed. They are from PBE0 with 1/ε∞ of exact exchange, in one snapshot of PET-MAD's zero-point and 300 K vibrations. The channel's edges are HSE06's at r²SCAN's lattice, with the valence edge raised as spin–orbit coupling raises r²SCAN's. The code is our DFT code, but for the channel's lattice and spin–orbit shift and the glass's ε∞, which are VASP's.", "check_against_measurements": {"summary": "This method failed its check, against internal photoemission from one group on 12 channels and photoemission from seven groups on silicon. Between channels, a change in the insulator's conduction edge over the channel's valence edge was 0.68 eV off (root mean square), where 0.5 was allowed and predicting no change gives 0.70. A change of insulator was 0.69 eV off for electrons, against 0.64, and 0.87 for holes, against 0.92. Without silica, both were about twice as far off as predicting no change. Against internal photoemission, the conduction edges of insulators other than silica lay 0.5 eV too low on silicon, on average, and 0.5 eV too high on germanium. Barriers for holes were 0.7 eV too high on average, and Al₂O₃'s and HfO₂'s on silicon 0.9 to 2.3 eV too high. Nine of the alloy channels weren't compared, SiGe among them. The channel's gap, which the barrier for electrons subtracts, is unchecked, as are the density, the permittivity and the bonds.", "properties": {}}, "caveats": ["The potential feels no long-range field, and it sets where the ions near the interface end up, and so the interface's dipole. Melting eight pairs again in r²SCAN moved their mean barriers by up to 0.7 eV, and the standard errors leave that out.", "A stack has a gap if r²SCAN gives it over 0.3 eV at its one k-point. The others are averaged in, and the mean is unsound if they are the majority.", "By our own rule, a cell is partly crystallised if its cations' strongest Bragg peak is over half a perfect crystal's. Glassy ones have 0.15 to 0.4 of it, and some lie between.", "The hybrid's gaps of these glasses can miss those of real films by about 2 eV either way. Silica's is 9.9 eV against a measured 8.9 (Afanas'ev and Stesmans, 2000)."], "this_stack": {"electron_barrier_ev": 3.224, "hole_barrier_ev": 4.496, "r2scan_gap_at_one_k_point_ev": 1.434}, "mean_of_all_stacks": {"electron_barrier_ev": 3.354, "hole_barrier_ev": 4.369, "percent_with_a_gap": 100.0}, "partly_crystallised": false, "strongest_bragg_peak_of_the_cations": 0.171, "mean_atom_of_the_channel_faces": {"bonds_to_insulator_anions": 2.25, "bonds_to_insulator_cations": 0.188, "bonds_along_the_face": 0.0, "share_with_under_four_bonds": 0.0}, "largest_force_left_ev_angstrom": 0.076, "quench_ps": 13.8, "structure_from_learned_potential": {"lattice_angstrom": [[11.782, 0.0, 0.0], [0.0, 11.782, 0.0], [0.0, 0.0, 33.545]], "sites_fractional": [["Ga", 0.986, 0.9717, 0.445], ["In", 0.2103, 0.2008, 0.4388], ["Ga", 0.0038, 0.5056, 0.4337], ["In", 0.2712, 0.7846, 0.4276], ["Ga", 0.4988, 0.0075, 0.4325], ["In", 0.7105, 0.2034, 0.4406], ["Ga", 0.5108, 0.5129, 0.4372], ["In", 0.7676, 0.7512, 0.4453], ["As", 0.1106, 0.3622, 0.3966], ["As", 0.375, 0.1269, 0.3918], ["As", 0.1058, 0.8805, 0.3907], ["As", 0.391, 0.6305, 0.3929], ["As", 0.6183, 0.3703, 0.3977], ["As", 0.8798, 0.1144, 0.3992], ["As", 0.6189, 0.8661, 0.3973], ["As", 0.8762, 0.6231, 0.3926], ["Ga", 0.9917, 0.2434, 0.3524], ["In", 0.2481, 0.0002, 0.3483], ["Ga", 0.9966, 0.7457, 0.3497], ["In", 0.2487, 0.4965, 0.3532], ["Ga", 0.4972, 0.2548, 0.3517], ["In", 0.7483, 0.9953, 0.3523], ["Ga", 0.5058, 0.7521, 0.3504], ["In", 0.7445, 0.4935, 0.3507], ["As", 0.1151, 0.125, 0.3073], ["As", 0.385, 0.375, 0.3073], ["As", 0.1151, 0.625, 0.3073], ["As", 0.385, 0.875, 0.3073], ["As", 0.6151, 0.125, 0.3073], ["As", 0.885, 0.375, 0.3073], ["As", 0.6151, 0.625, 0.3073], ["As", 0.885, 0.875, 0.3073], ["Ga", 0.0, 0.0, 0.2634], ["In", 0.25, 0.25, 0.2634], ["Ga", 0.0, 0.5, 0.2634], ["In", 0.25, 0.75, 0.2634], ["Ga", 0.5, 0.0, 0.2634], ["In", 0.75, 0.25, 0.2634], ["Ga", 0.5, 0.5, 0.2634], ["In", 0.75, 0.75, 0.2634], ["As", 0.1151, 0.375, 0.2195], ["As", 0.385, 0.125, 0.2195], ["As", 0.1151, 0.875, 0.2195], ["As", 0.385, 0.625, 0.2195], ["As", 0.6151, 0.375, 0.2195], ["As", 0.885, 0.125, 0.2195], ["As", 0.6151, 0.875, 0.2195], ["As", 0.885, 0.625, 0.2195], ["Ga", 0.0, 0.25, 0.1756], ["In", 0.25, 0.0, 0.1756], ["Ga", 0.0, 0.75, 0.1756], ["In", 0.25, 0.5, 0.1756], ["Ga", 0.5, 0.25, 0.1756], ["In", 0.75, 0.0, 0.1756], ["Ga", 0.5, 0.75, 0.1756], ["In", 0.75, 0.5, 0.1756], ["As", 0.1151, 0.125, 0.1317], ["As", 0.385, 0.375, 0.1317], ["As", 0.1151, 0.625, 0.1317], ["As", 0.385, 0.875, 0.1317], ["As", 0.6151, 0.125, 0.1317], ["As", 0.885, 0.375, 0.1317], ["As", 0.6151, 0.625, 0.1317], ["As", 0.885, 0.875, 0.1317], ["Ga", 0.0007, 0.0042, 0.0861], ["In", 0.2456, 0.2553, 0.0876], ["Ga", 0.994, 0.5096, 0.0886], ["In", 0.2547, 0.746, 0.0857], ["Ga", 0.5049, 0.9982, 0.0902], ["In", 0.7568, 0.2461, 0.0865], ["Ga", 0.4982, 0.5008, 0.0895], ["In", 0.7526, 0.7535, 0.0859], ["As", 0.1122, 0.3917, 0.047], ["As", 0.397, 0.1302, 0.0487], ["As", 0.1317, 0.8859, 0.0397], ["As", 0.3807, 0.6076, 0.0439], ["As", 0.6292, 0.3935, 0.0465], ["As", 0.9032, 0.136, 0.0415], ["As", 0.6234, 0.8906, 0.0415], ["As", 0.8934, 0.637, 0.04], ["Ga", 0.9908, 0.3246, 0.993], ["In", 0.3025, 0.9866, 0.9995], ["Ga", 0.0394, 0.7424, 0.9969], ["In", 0.2071, 0.5133, 0.9906], ["Ga", 0.5367, 0.2382, 0.0093], ["In", 0.7588, 0.0317, 0.9967], ["Ga", 0.5092, 0.739, 0.0123], ["In", 0.7419, 0.5338, 0.9933], ["O", 0.8329, 0.9144, 0.4721], ["O", 0.0571, 0.8893, 0.7352], ["O", 0.0037, 0.1468, 0.6975], ["O", 0.3282, 0.4313, 0.9538], ["Si", 0.1752, 0.9581, 0.7283], ["O", 0.1364, 0.059, 0.5494], ["O", 0.2005, 0.5867, 0.8349], ["O", 0.6892, 0.69, 0.5361], ["Si", 0.0461, 0.1027, 0.5175], ["O", 0.3376, 0.4061, 0.7149], ["O", 0.8562, 0.8199, 0.7094], ["O", 0.3369, 0.211, 0.6754], ["O", 0.4158, 0.2288, 0.7511], ["Si", 0.502, 0.3258, 0.5712], ["O", 0.8036, 0.6098, 0.6965], ["Ta", 0.3927, 0.8724, 0.7853], ["Si", 0.8802, 0.7151, 0.6801], ["O", 0.9012, 0.7859, 0.7957], ["O", 0.27, 0.7896, 0.8104], ["O", 0.4267, 0.3059, 0.6113], ["O", 0.5674, 0.7461, 0.8967], ["Si", 0.5178, 0.971, 0.6493], ["O", 0.2866, 0.1385, 0.6009], ["O", 0.0289, 0.4601, 0.9635], ["O", 0.9017, 0.2349, 0.6342], ["O", 0.6911, 0.7787, 0.8103], ["O", 0.5222, 0.6491, 0.8246], ["O", 0.8992, 0.1799, 0.867], ["O", 0.8373, 0.3232, 0.9768], ["Si", 0.2482, 0.0301, 0.5748], ["O", 0.966, 0.9225, 0.8731], ["O", 0.8344, 0.3572, 0.5705], ["Ta", 0.7988, 0.707, 0.5804], ["O", 0.0034, 0.602, 0.9022], ["O", 0.1614, 0.6718, 0.9775], ["O", 0.4195, 0.3602, 0.5357], ["O", 0.6834, 0.429, 0.7174], ["O", 0.0722, 0.0735, 0.9229], ["O", 0.9768, 0.8047, 0.9495], ["O", 0.2188, 0.7619, 0.6581], ["O", 0.3444, 0.9913, 0.5421], ["O", 0.4044, 0.4265, 0.4612], ["O", 0.3222, 0.2091, 0.8384], ["O", 0.6099, 0.6156, 0.4665], ["Si", 0.4164, 0.1186, 0.9385], ["Si", 0.3369, 0.3696, 0.4977], ["O", 0.743, 0.2806, 0.9047], ["O", 0.2564, 0.768, 0.4898], ["O", 0.4741, 0.5998, 0.5289], ["O", 0.664, 0.1817, 0.9767], ["O", 0.466, 0.8614, 0.8376], ["O", 0.1732, 0.3667, 0.8277], ["O", 0.6568, 0.6152, 0.7576], ["Si", 0.5009, 0.1461, 0.7754], ["O", 0.5894, 0.0985, 0.4609], ["Si", 0.5959, 0.7014, 0.7877], ["Ta", 0.0486, 0.7131, 0.4898], ["Si", 0.1554, 0.1789, 0.9342], ["O", 0.6216, 0.3888, 0.9555], ["O", 0.3608, 0.7673, 0.5601], ["O", 0.8509, 0.8415, 0.5521], ["Si", 0.0209, 0.2704, 0.7218], ["Si", 0.1792, 0.5217, 0.545], ["O", 0.913, 0.6021, 0.5712], ["O", 0.7043, 0.9962, 0.5328], ["O", 0.8945, 0.3125, 0.7077], ["O", 0.5812, 0.4352, 0.581], ["O", 0.4553, 0.2422, 0.9582], ["O", 0.1963, 0.5585, 0.6887], ["O", 0.0231, 0.2381, 0.524], ["Si", 0.6266, 0.3921, 0.6764], ["O", 0.0045, 0.5012, 0.8145], ["O", 0.6249, 0.6648, 0.9755], ["O", 0.825, 0.0293, 0.9378], ["O", 0.5227, 0.8012, 0.5028], ["O", 0.2872, 0.554, 0.5724], ["Si", 0.4799, 0.7396, 0.8593], ["Si", 0.0024, 0.529, 0.5992], ["O", 0.3997, 0.9041, 0.6567], ["Si", 0.1934, 0.2459, 0.8475], ["O", 0.2868, 0.8891, 0.7426], ["O", 0.0773, 0.4505, 0.5684], ["O", 0.0529, 0.8685, 0.4819], ["O", 0.2865, 0.2455, 0.4895], ["O", 0.1009, 0.6296, 0.4461], ["O", 0.3552, 0.6993, 0.875], ["O", 0.3817, 0.924, 0.4575], ["O", 0.7213, 0.3536, 0.6434], ["O", 0.5313, 0.198, 0.8196], ["O", 0.2256, 0.4506, 0.5079], ["O", 0.1969, 0.9764, 0.681], ["O", 0.0924, 0.61, 0.6207], ["Ta", 0.4666, 0.4048, 0.9315], ["O", 0.7503, 0.1044, 0.6046], ["Si", 0.0667, 0.1188, 0.7856], ["Si", 0.9455, 0.497, 0.9267], ["Si", 0.685, 0.0511, 0.7184], ["O", 0.8964, 0.6876, 0.4857], ["O", 0.8455, 0.4879, 0.7623], ["Si", 0.1322, 0.6567, 0.6641], ["O", 0.4492, 0.0095, 0.9639], ["O", 0.8207, 0.5358, 0.9393], ["O", 0.438, 0.0254, 0.7821], ["O", 0.8233, 0.3699, 0.8322], ["O", 0.4402, 0.7578, 0.9628], ["O", 0.9253, 0.0419, 0.525], ["Si", 0.4056, 0.2887, 0.708], ["Ta", 0.907, 0.8994, 0.7561], ["O", 0.9549, 0.4517, 0.4839], ["O", 0.5693, 0.2086, 0.5617], ["O", 0.0141, 0.6873, 0.6857], ["O", 0.5858, 0.9299, 0.6096], ["Si", 0.8096, 0.7285, 0.8273], ["O", 0.4619, 0.3397, 0.8801], ["Ta", 0.9042, 0.3411, 0.519], ["O", 0.8519, 0.7464, 0.6334], ["O", 0.695, 0.6098, 0.6076], ["Si", 0.8816, 0.196, 0.6799], ["O", 0.7953, 0.2709, 0.4911], ["O", 0.9421, 0.3856, 0.897], ["Ta", 0.9906, 0.7618, 0.8972], ["O", 0.0822, 0.09, 0.47], ["O", 0.1042, 0.2367, 0.9722], ["Si", 0.8494, 0.3083, 0.8746], ["O", 0.2262, 0.9273, 0.6057], ["O", 0.6132, 0.1307, 0.7486], ["Ta", 0.6336, 0.0643, 0.578], ["Si", 0.5333, 0.6854, 0.9385], ["Si", 0.8281, 0.9449, 0.5203], ["O", 0.1217, 0.3522, 0.7074], ["Si", 0.3947, 0.6371, 0.5671], ["Si", 0.8704, 0.4835, 0.8094], ["Si", 0.578, 0.5412, 0.6122], ["O", 0.2756, 0.1151, 0.9447], ["O", 0.8439, 0.7539, 0.8726], ["O", 0.1751, 0.2563, 0.8952], ["O", 0.5318, 0.2994, 0.6885], ["O", 0.9625, 0.0302, 0.7863], ["O", 0.5618, 0.499, 0.6573], ["O", 0.4899, 0.1007, 0.6318], ["O", 0.1665, 0.0712, 0.7562], ["Si", 0.1396, 0.4884, 0.8097], ["O", 0.1148, 0.1445, 0.8301], ["O", 0.5068, 0.7812, 0.7622], ["Si", 0.3817, 0.1896, 0.6305], ["O", 0.9258, 0.4566, 0.6298], ["O", 0.1807, 0.4961, 0.7638], ["O", 0.0303, 0.2438, 0.7689], ["Si", 0.2618, 0.8908, 0.6506], ["O", 0.5958, 0.9818, 0.6893], ["Si", 0.447, 0.2169, 0.8571], ["Si", 0.2394, 0.7117, 0.8488], ["Si", 0.7233, 0.2909, 0.9527], ["O", 0.7653, 0.9772, 0.7478], ["Ta", 0.3718, 0.8567, 0.5116], ["Si", 0.7492, 0.539, 0.7332], ["Ta", 0.9319, 0.0517, 0.8992], ["Si", 0.841, 0.3502, 0.6192], ["O", 0.1379, 0.7706, 0.8742], ["O", 0.7688, 0.1251, 0.6898], ["O", 0.4569, 0.1225, 0.8925], ["O", 0.1137, 0.6392, 0.5344], ["O", 0.4999, 0.5572, 0.9234], ["O", 0.473, 0.6267, 0.6059], ["Si", 0.2091, 0.4539, 0.7191], ["O", 0.8039, 0.5918, 0.8271], ["Si", 0.5764, 0.6736, 0.5094]]}, "structure_after_r2scan": {"lattice_angstrom": [[11.782, 0.0, 0.0], [0.0, 11.782, 0.0], [0.0, 0.0, 33.545]], "sites_fractional": [["Ga", 0.0102, 0.9823, 0.437], ["In", 0.2125, 0.2062, 0.4397], ["Ga", 0.9989, 0.5057, 0.4343], ["In", 0.2698, 0.7766, 0.4275], ["Ga", 0.499, 0.0002, 0.4328], ["In", 0.7062, 0.198, 0.442], ["Ga", 0.5072, 0.5096, 0.438], ["In", 0.7554, 0.7389, 0.4499], ["As", 0.1075, 0.3623, 0.397], ["As", 0.3774, 0.1294, 0.3937], ["As", 0.1168, 0.878, 0.3869], ["As", 0.3913, 0.6263, 0.3927], ["As", 0.6176, 0.368, 0.3989], ["As", 0.8779, 0.1132, 0.3998], ["As", 0.6168, 0.8583, 0.398], ["As", 0.8718, 0.6254, 0.394], ["Ga", 0.9914, 0.2429, 0.3522], ["In", 0.2557, 0.0067, 0.3476], ["Ga", 0.9933, 0.7438, 0.3498], ["In", 0.2462, 0.4941, 0.3533], ["Ga", 0.4976, 0.2543, 0.3518], ["In", 0.7447, 0.9906, 0.3531], ["Ga", 0.5043, 0.752, 0.3501], ["In", 0.744, 0.4931, 0.3513], ["As", 0.1151, 0.125, 0.3073], ["As", 0.385, 0.375, 0.3073], ["As", 0.1151, 0.625, 0.3073], ["As", 0.385, 0.875, 0.3073], ["As", 0.6151, 0.125, 0.3073], ["As", 0.885, 0.375, 0.3073], ["As", 0.6151, 0.625, 0.3073], ["As", 0.885, 0.875, 0.3073], ["Ga", 0.0, 0.0, 0.2634], ["In", 0.25, 0.25, 0.2634], ["Ga", 0.0, 0.5, 0.2634], ["In", 0.25, 0.75, 0.2634], ["Ga", 0.5, 0.0, 0.2634], ["In", 0.75, 0.25, 0.2634], ["Ga", 0.5, 0.5, 0.2634], ["In", 0.75, 0.75, 0.2634], ["As", 0.1151, 0.375, 0.2195], ["As", 0.385, 0.125, 0.2195], ["As", 0.1151, 0.875, 0.2195], ["As", 0.385, 0.625, 0.2195], ["As", 0.6151, 0.375, 0.2195], ["As", 0.885, 0.125, 0.2195], ["As", 0.6151, 0.875, 0.2195], ["As", 0.885, 0.625, 0.2195], ["Ga", 0.0, 0.25, 0.1756], ["In", 0.25, 0.0, 0.1756], ["Ga", 0.0, 0.75, 0.1756], ["In", 0.25, 0.5, 0.1756], ["Ga", 0.5, 0.25, 0.1756], ["In", 0.75, 0.0, 0.1756], ["Ga", 0.5, 0.75, 0.1756], ["In", 0.75, 0.5, 0.1756], ["As", 0.1151, 0.125, 0.1317], ["As", 0.385, 0.375, 0.1317], ["As", 0.1151, 0.625, 0.1317], ["As", 0.385, 0.875, 0.1317], ["As", 0.6151, 0.125, 0.1317], ["As", 0.885, 0.375, 0.1317], ["As", 0.6151, 0.625, 0.1317], ["As", 0.885, 0.875, 0.1317], ["Ga", 0.0006, 0.004, 0.0862], ["In", 0.246, 0.2543, 0.0881], ["Ga", 0.9932, 0.5092, 0.0889], ["In", 0.2543, 0.7448, 0.0863], ["Ga", 0.5042, 0.9977, 0.09], ["In", 0.7575, 0.2449, 0.0865], ["Ga", 0.497, 0.5006, 0.0897], ["In", 0.7517, 0.753, 0.086], ["As", 0.1088, 0.387, 0.0484], ["As", 0.3906, 0.1248, 0.0484], ["As", 0.1283, 0.8821, 0.0402], ["As", 0.3732, 0.6002, 0.0441], ["As", 0.6232, 0.3874, 0.0464], ["As", 0.9013, 0.1323, 0.0404], ["As", 0.6187, 0.8855, 0.0412], ["As", 0.8887, 0.6315, 0.0404], ["Ga", 0.9867, 0.3137, 0.9946], ["In", 0.2994, 0.9757, 0.0001], ["Ga", 0.0359, 0.7351, 0.9989], ["In", 0.1981, 0.5036, 0.9903], ["Ga", 0.5298, 0.2311, 0.0094], ["In", 0.7525, 0.0239, 0.9971], ["Ga", 0.5026, 0.7321, 0.0133], ["In", 0.7354, 0.5258, 0.9946], ["O", 0.7801, 0.8898, 0.4791], ["O", 0.0497, 0.8829, 0.7371], ["O", 0.9939, 0.143, 0.6969], ["O", 0.3226, 0.4214, 0.9549], ["Si", 0.1681, 0.951, 0.73], ["O", 0.1177, 0.0495, 0.5506], ["O", 0.192, 0.5807, 0.8337], ["O", 0.68, 0.6872, 0.5377], ["Si", 0.0322, 0.0946, 0.5166], ["O", 0.3297, 0.3976, 0.7149], ["O", 0.8487, 0.8077, 0.7128], ["O", 0.3276, 0.2003, 0.677], ["O", 0.4088, 0.2205, 0.7517], ["Si", 0.4856, 0.331, 0.5744], ["O", 0.7975, 0.5984, 0.6986], ["Ta", 0.3876, 0.8643, 0.7869], ["Si", 0.8732, 0.7048, 0.6827], ["O", 0.8961, 0.7848, 0.7986], ["O", 0.2631, 0.7848, 0.8124], ["O", 0.4068, 0.3044, 0.6134], ["O", 0.5605, 0.736, 0.8982], ["Si", 0.5067, 0.9669, 0.65], ["O", 0.2692, 0.1341, 0.6021], ["O", 0.0188, 0.4521, 0.965], ["O", 0.8912, 0.2349, 0.6343], ["O", 0.6857, 0.7683, 0.8119], ["O", 0.5178, 0.6375, 0.8266], ["O", 0.8905, 0.1713, 0.8673], ["O", 0.8318, 0.3126, 0.9768], ["Si", 0.2315, 0.0255, 0.5757], ["O", 0.968, 0.916, 0.8755], ["O", 0.8228, 0.3574, 0.5709], ["Ta", 0.7843, 0.7093, 0.5836], ["O", 0.9925, 0.5936, 0.9033], ["O", 0.1551, 0.6636, 0.9778], ["O", 0.4061, 0.368, 0.5385], ["O", 0.6744, 0.4196, 0.7193], ["O", 0.0569, 0.0786, 0.9274], ["O", 0.9711, 0.7969, 0.9515], ["O", 0.2092, 0.756, 0.6591], ["O", 0.3303, 0.9907, 0.5434], ["O", 0.398, 0.4286, 0.463], ["O", 0.3159, 0.1887, 0.84], ["O", 0.6006, 0.6137, 0.4694], ["Si", 0.4114, 0.1079, 0.9385], ["Si", 0.328, 0.3742, 0.4993], ["O", 0.7343, 0.2714, 0.9055], ["O", 0.2364, 0.7786, 0.4896], ["O", 0.4646, 0.5982, 0.5329], ["O", 0.6571, 0.1733, 0.9776], ["O", 0.461, 0.85, 0.8388], ["O", 0.1828, 0.359, 0.8275], ["O", 0.6512, 0.6047, 0.7598], ["Si", 0.4948, 0.1394, 0.7763], ["O", 0.5844, 0.0948, 0.4619], ["Si", 0.5899, 0.6911, 0.7896], ["Ta", 0.0424, 0.717, 0.4883], ["Si", 0.1523, 0.1757, 0.9354], ["O", 0.613, 0.3786, 0.9562], ["O", 0.3433, 0.7653, 0.5598], ["O", 0.8313, 0.8469, 0.5579], ["Si", 0.0129, 0.2659, 0.7212], ["Si", 0.1653, 0.5245, 0.5448], ["O", 0.8972, 0.6037, 0.5725], ["O", 0.6916, 0.0086, 0.5374], ["O", 0.8865, 0.3096, 0.7078], ["O", 0.5632, 0.4398, 0.5861], ["O", 0.4485, 0.232, 0.9581], ["O", 0.1903, 0.5515, 0.6881], ["O", 0.0077, 0.2291, 0.5249], ["Si", 0.6162, 0.3899, 0.6777], ["O", 0.0017, 0.4785, 0.8152], ["O", 0.6181, 0.6575, 0.977], ["O", 0.8158, 0.0188, 0.9381], ["O", 0.5089, 0.7975, 0.5051], ["O", 0.2717, 0.5525, 0.5736], ["Si", 0.4736, 0.7282, 0.8609], ["Si", 0.9879, 0.5297, 0.5991], ["O", 0.3889, 0.8994, 0.6574], ["Si", 0.1904, 0.2374, 0.8481], ["O", 0.2799, 0.8828, 0.7444], ["O", 0.0615, 0.4528, 0.5673], ["O", 0.0246, 0.8701, 0.4754], ["O", 0.2811, 0.2486, 0.4917], ["O", 0.0973, 0.6303, 0.4461], ["O", 0.3484, 0.6875, 0.8755], ["O", 0.3779, 0.9204, 0.4578], ["O", 0.7104, 0.3547, 0.6442], ["O", 0.5253, 0.1919, 0.8203], ["O", 0.2152, 0.4547, 0.5078], ["O", 0.1878, 0.9695, 0.6826], ["O", 0.0798, 0.6078, 0.6212], ["Ta", 0.4592, 0.3947, 0.9318], ["O", 0.7302, 0.1136, 0.6099], ["Si", 0.0586, 0.1158, 0.7857], ["Si", 0.9362, 0.4877, 0.9279], ["Si", 0.677, 0.048, 0.7187], ["O", 0.8944, 0.6764, 0.4869], ["O", 0.8387, 0.4776, 0.7642], ["Si", 0.1232, 0.6501, 0.6646], ["O", 0.445, 0.9998, 0.9643], ["O", 0.8107, 0.5256, 0.9401], ["O", 0.4353, 0.017, 0.7833], ["O", 0.8126, 0.3634, 0.8341], ["O", 0.4319, 0.7477, 0.9638], ["O", 0.9112, 0.031, 0.5198], ["Si", 0.3976, 0.2801, 0.7085], ["Ta", 0.8992, 0.8943, 0.7576], ["O", 0.9512, 0.4443, 0.4832], ["O", 0.5547, 0.216, 0.5645], ["O", 0.0074, 0.6779, 0.6881], ["O", 0.5783, 0.9274, 0.6113], ["Si", 0.8057, 0.7231, 0.8294], ["O", 0.4511, 0.3294, 0.8803], ["Ta", 0.8958, 0.3394, 0.5196], ["O", 0.8442, 0.7393, 0.6368], ["O", 0.6724, 0.6215, 0.6111], ["Si", 0.8719, 0.1939, 0.6797], ["O", 0.7859, 0.2703, 0.4922], ["O", 0.9341, 0.3756, 0.8984], ["Ta", 0.9845, 0.7543, 0.8994], ["O", 0.0861, 0.0902, 0.4708], ["O", 0.1138, 0.2414, 0.9738], ["Si", 0.8411, 0.2989, 0.8757], ["O", 0.2129, 0.9226, 0.6069], ["O", 0.6077, 0.127, 0.7498], ["Ta", 0.6174, 0.0713, 0.5817], ["Si", 0.5262, 0.6752, 0.94], ["Si", 0.8048, 0.9407, 0.5222], ["O", 0.1138, 0.3462, 0.706], ["Si", 0.3788, 0.6366, 0.5692], ["Si", 0.8665, 0.4732, 0.811], ["Si", 0.5592, 0.5474, 0.6166], ["O", 0.2701, 0.1038, 0.9428], ["O", 0.8362, 0.7523, 0.8748], ["O", 0.17, 0.2504, 0.8955], ["O", 0.5224, 0.2943, 0.6882], ["O", 0.9531, 0.0287, 0.7862], ["O", 0.5512, 0.5011, 0.6616], ["O", 0.4748, 0.0956, 0.6311], ["O", 0.1587, 0.0657, 0.757], ["Si", 0.137, 0.4772, 0.8096], ["O", 0.1053, 0.1419, 0.8302], ["O", 0.4996, 0.7698, 0.7642], ["Si", 0.3658, 0.1849, 0.631], ["O", 0.9143, 0.4558, 0.6303], ["O", 0.1736, 0.4875, 0.7633], ["O", 0.0251, 0.2405, 0.7682], ["Si", 0.251, 0.8851, 0.6514], ["O", 0.5835, 0.982, 0.6903], ["Si", 0.441, 0.2056, 0.858], ["Si", 0.2323, 0.7031, 0.8498], ["Si", 0.716, 0.2825, 0.9536], ["O", 0.7578, 0.9715, 0.7471], ["Ta", 0.3587, 0.8581, 0.512], ["Si", 0.7425, 0.5281, 0.7352], ["Ta", 0.924, 0.0447, 0.9005], ["Si", 0.8292, 0.3499, 0.6194], ["O", 0.133, 0.759, 0.8766], ["O", 0.7598, 0.1232, 0.6904], ["O", 0.4568, 0.1112, 0.8929], ["O", 0.1033, 0.6432, 0.5343], ["O", 0.4934, 0.5475, 0.9245], ["O", 0.4494, 0.6272, 0.6102], ["Si", 0.2016, 0.4467, 0.7184], ["O", 0.8096, 0.5867, 0.8287], ["Si", 0.5651, 0.6718, 0.5123]]}, "definitions": "The barrier for holes is the channel's valence edge less the insulator's, and that for electrons is the insulator's conduction edge less the channel's. By our own rule, the glass's valence edge passes over one filled level for every 20 anions, which in oxides usually puts it 0.2 to 0.7 eV under the highest, and with nitrogen can put it further. Its conduction edge passes over up to as many empty levels that are spread over fewer than ten atoms.", "run_times": ["r²SCAN and HSE06 on the channel's crystal in our DFT code (8 atoms): 279 s on 16 vCPUs (AMD EPYC).", "melt, quench and vibrations of the glass with PET-MAD, 6 runs (124 atoms): 1,035 to 2,204 s each on 4 vCPUs (AMD EPYC, Intel Xeon).", "r²SCAN relaxation of the glass in our DFT code, 6 runs (124 atoms): 179 to 843 s each on 16 vCPUs (AMD EPYC).", "levels of the glass in our DFT code, once with HSE06 and twice with dielectric-dependent PBE0, 6 runs (124 atoms): 319 to 1,192 s each on 16 vCPUs (AMD EPYC, Intel Xeon).", "melt and quench of the insulator on the channel with PET-MAD, 10 runs (255 atoms): 562 to 2,476 s each on 16 vCPUs (AMD EPYC, Intel Xeon).", "r²SCAN relaxation of the stack in our DFT code, 10 runs (255 atoms): 266 to 487 s each on 16 vCPUs (AMD EPYC, Intel Xeon)."]}